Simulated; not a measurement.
{"formula": "CdO", "space_group": "Fm-3m", "property": "point defect", "of": {"defect": "interstitial H"}, "method": {"name": "r²SCAN supercell at one k-point, searched from several starting structures in PBEsol, relaxed in VASP, given its energies by single points in our DFT code, corrected for its size, and set against HSE06's band edges, with VASP's changes of energy in a larger supercell of 128 atoms", "program": "VASP 6.6.1 for the supercells' structures, with our DFT code for their energies, our DFT code for the band edges and the permittivity, and pydefect 0.10.1 for the correction", "known_error": "Hydrogen's levels were 0.07 eV from measured ones on average in eight semiconductors; formation energies were 0.5 eV off for Schottky and Frenkel pairs, nearly all in halides, and a like calculation of neutral oxygen vacancies was 0.8 eV off; those tests had no larger supercell and no host whose gap r²SCAN closes. All those tests but the oxygen vacancies' had VASP's energies for the supercells, and not our DFT code's. The cells weren't relaxed again in our DFT code, which would usually change the energies only slightly."}, "notes": ["The remaining notes are on the crystal's structure and ground state.", "The gap of an oxide of Zn, Cd, In or tetravalent Sn in r²SCAN is often half the real one."], "caution": "Some of these results are doubtful; see the notes after them.", "structure": {"cell": {"a": 4.706}, "sites": [["Cd", "4a", 0, 0, 0], ["O", "4b", 0.5, 0.5, 0.5]], "relaxed_in": "r²SCAN", "starting_structure": "a measured one from the Crystallography Open Database"}, "values": {"host_band_gap_eV": 0.9, "stable_charges": [1, 0], "transition_levels": [{"charges": "+1/0", "above_valence_band_eV": 0.89, "below_conduction_band_eV": 0.01, "kind": "shallow donor"}], "formation_energy_with_fermi_level_at_valence_band_top_eV": {"+1": -0.71, "0": 0.18}, "formation_energy_with_fermi_level_in_mid_gap_eV": -0.26, "growth_for_these_energies": {"favours_the_defect": "most", "chemical_potentials_from_elements_at_0_K_eV": {"H": -0.71}, "in_equilibrium_with": ["H₂ gas at 1000 K and 1 bar"]}}, "ground_state": {"method": "r²SCAN", "program": "our DFT code", "energy_above_hull_meV_per_atom": 0, "magnetic_order": "none"}, "notes_on_the_results": {"notes": ["Charges from +1 to −1 were calculated, in a supercell of 54 atoms whose images lie 10.0 Å apart. There, at one mean-value k-point, away from Γ, VASP relaxed eight defect structures with PBEsol, and then, with r²SCAN, the best at each charge that the defect held. A relaxation stops, often at its first step in the second functional, once it is predicted to gain under 4 meV more in the first or 8 meV in the second, and that gain is counted. One that runs out of steps may have up to 50 meV left. The size correction (after Kumagai and Oba) uses a static permittivity of 17.4. That permittivity may not be converged.", "Aligned by the mean electrostatic potential, HSE06's valence-band top lies 0.71 eV below r²SCAN's, and its conduction-band bottom 0.13 eV above r²SCAN's, whose gap is 0.06 eV with the supercell's settings. Unless it is said below, a deep level stays put while those edges move, so its depth changes by that edge's shift.", "The formation energies and levels are from single points in our DFT code with r²SCAN, at the same k-point, on the structures that VASP relaxed: the perfect cell's and the defect's at a charge of +1. The elements' energies are our DFT code's too, as the chemical potentials are. The structures, the spins, the orbitals that decide which states count, the band masses and the changes in the larger supercell are VASP's. So are r²SCAN's own gap and band edges above.", "With r²SCAN, VASP also relaxed the states that are stable or nearly so in a larger supercell, of 128 atoms whose images lie 13.3 Å apart, and corrected them likewise. That changed their energies by −0.03 eV at +1. The results include those changes, while the structures and any other state's energy are the first cell's. Counting from the valence-band top, the first cell alone gave (+1/0) shallow, under 0.01 eV from the conduction-band bottom by a hydrogen-like model.", "The level (+1/0) is shallow: no deeper state of its electron was found by a search that began in PBEsol, and a hydrogen-like model with a calculated band mass of 0.15 free-electron masses binds it by under 0.01 eV.", "At a charge of +1, it has 1 O at 0.97 Å.", "H₂ is taken as no richer than at 1000 K and 1 bar, and all else is at 0 K. Steam and hydrogen's other gaseous compounds are counted only as solids at 0 K, so in a crystal that hydrogen reduces easily the true formation energy is higher. With the Fermi level less than 0.71 eV above the valence-band top its energy is below zero, so it would form until it had pushed the Fermi level back.", "With so narrow a gap in r²SCAN the bands are far from parabolic, so the band mass is rough, and so is a shallow level's depth. Only the nearest neighbours are listed, so longer bonds may be left out.", "The remaining notes are on the crystal's structure and ground state.", "Learned potentials relaxed some other structures of this formula and put them higher, and DFT didn't calculate them, so one may still be lower."]}, "run_times": {"this_property": ["Our DFT code, r²SCAN single point, 4 runs: from 4 s (2 atoms, 7×7×7 k-mesh) to 16 s (55 atoms, 1 k-point, charged cell) on 4 vCPUs, summing to 30 s.", "Our DFT code, r²SCAN single point with band energies, 3 runs (2 atoms): from 6 s (10×10×10 k-mesh, bands at 5 k-points) to 7 s (10×10×10 k-mesh, bands at 146 k-points) on 4 vCPUs (Intel Xeon), summing to 19 s.", "Our DFT code, HSE06 single point (2 atoms, 8×8×8 k-mesh): 4 s on 16 vCPUs (AMD EPYC).", "Our DFT code, r²SCAN DFPT Γ-point phonons, permittivity and Born charges with their ground state (2 atoms, 10×10×10 k-mesh, further k-points of its own for the field's response): 27 s on 4 vCPUs (Intel Xeon).", "pydefect, finite-size charge corrections, 9 runs: 2 s each on 4 vCPUs (Intel Xeon), summing to 18 s.", "Its runs, timed or not, include those on the perfect crystal, and any on an element, but not those behind its hull of competing phases."]}}